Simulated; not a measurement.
{"formula": "Nb2Ru5GeB2", "space_group": "P4/mbm", "property": "orbital make-up of the electronic states", "method": {"name": "r²SCAN, with Löwdin's projections of the states", "program": "our DFT code", "known_error": "In our tests on 61 crystals, our DFT code and VASP agreed within 0.05 eV on a centre and 1 point on a share nine times in ten, but another choice of orbitals often changes a share by 10 to 60% of itself, and typically moves a centre by 0.1 eV, or by 0.3 for an early metal's d and 0.7 for a metal's p."}, "notes": ["Our DFT code projects the states on free atoms' orbitals, made orthogonal by Löwdin's method, and our own script averages over energy, so counts and shares are approximate.", "A shell's centre is the mean energy of the middle 80% of its filled states, over all its element's atoms, and its marks are the means around their 10% and 90% points. Its count includes its share of the bonds, so a formally empty shell has one too.", "Energies are from the Fermi level, and states are counted down to −12 eV, or −17 for Nb 4d, Ge 4s, Ge 4p and B 2p. A shell may have gaps between its marks, so its centre is a mean and needn't be a level. Weight in a distant band can pull a mark far out, and the centre too.", "Densities of states are of both spins, and are converged to about 5%, except beside narrow peaks and in dips. Those at the Fermi level are averaged over about 0.1 eV, so beside a steep edge they take in its tail.", "The rest of the states lies in shells that aren't named, such as most elements' outer s, or in no orbital, as between the atoms. Most metals' empty p shells aren't projected on, so their neighbours' counts and shares take in part of that weight."], "values": {"filled_shells": {"Nb 4d": {"electrons_per_atom": 3.9, "centre_eV": -2.91, "lower_mark_eV": -5.8, "upper_mark_eV": -0.7}, "Ru 4d": {"electrons_per_atom": 7.3, "centre_eV": -3.08, "lower_mark_eV": -6.0, "upper_mark_eV": -0.9}, "Ge 4s": {"electrons_per_atom": 1.2, "centre_eV": -10.03, "lower_mark_eV": -11.6, "upper_mark_eV": -6.2}, "Ge 4p": {"electrons_per_atom": 2.7, "centre_eV": -4.42, "lower_mark_eV": -7.2, "upper_mark_eV": -1.7}, "B 2p": {"electrons_per_atom": 2.4, "centre_eV": -4.57, "lower_mark_eV": -6.4, "upper_mark_eV": -1.8}}, "states_at_the_fermi_level_per_eV_per_atom": 0.31, "mean_states_per_eV_per_atom_in_ranges_from_the_fermi_level": {"−1.5 to 0 eV": 0.73, "−0.3 to 0 eV": 0.38, "0 to 0.3 eV": 0.3, "0 to 1.5 eV": 0.52}, "shares_at_the_fermi_level_percent": {"Ru 4d": 47, "Nb 4d": 38, "B 2p": 5, "Ge 4p": 2, "the rest": 9}, "states_at_the_fermi_level_per_eV_per_atom_of_its_element": {"Nb 4d": 0.59, "Ru 4d": 0.29, "Ge 4s": 0.01, "Ge 4p": 0.055, "B 2p": 0.072}}, "structure": {"cell": {"a": 9.277, "c": 2.959}, "sites": [["Nb", "4g", 0.1766, 0.6766, 0], ["Ru", "2c", 0, 0.5, 0.5], ["Ru", "8j", 0.0684, 0.2141, 0.5], ["Ge", "2a", 0, 0, 0], ["B", "4g", 0.3761, 0.8761, 0]], "relaxed_in": "r²SCAN", "starting_structure": "a calculated one from the Alexandria database"}, "ground_state": {"method": "r²SCAN", "program": "our DFT code", "energy_above_hull_meV_per_atom": 0, "magnetic_order": "none"}, "notes_on_the_results": {"notes": ["Within 1.5 eV of the Fermi level the density of states, per eV and atom and averaged over about 0.1 eV, is highest (1.14) at −1.35 eV. Within 1.5 eV of the Fermi level it is lowest (0.16) at +0.65 eV."]}, "run_times": {"this_property": ["Our DFT code, r²SCAN single point with density of states (20 atoms, 192 k-points, 1,078-point k-mesh for the density of states): 62 s on 16 vCPUs (Intel Xeon)."]}}